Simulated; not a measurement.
{"formula": "Mn2Au4Zn3", "space_group": "C2/m", "property": "altermagnetism and spin splitting", "method": {"name": "r²SCAN", "program": "dft", "known_error": "Its classing of a given order agreed with a second analysis for all 137 antiferromagnets in our tests, so it is as sure as the calculated order and structure."}, "notes": ["These values belong to the calculated collinear order, which may well not be the real one, and another order would have others.", "The values leave out spin–orbit coupling.", "The remaining notes are on the crystal's structure and ground state.", "r²SCAN can give a metal moments that are too large, or that the real one lacks, and can choose the wrong order."], "caution": "The crystal's structure or ground state is in some doubt; see the notes after the results.", "values": {"is_altermagnet": false, "largest_spin_moment_within_a_sphere_μB": 4.16}, "structure": {"cell": {"a": 8.537, "b": 4.094, "c": 8.427, "beta": 103.94}, "sites": [["Mn", "4i", 0.3158, 0, 0.7778], ["Au", "4i", 0.0289, 0, 0.3389], ["Au", "4i", 0.3476, 0, 0.1114], ["Zn", "2a", 0, 0, 0], ["Zn", "4i", 0.3441, 0, 0.44]], "relaxed_in": "r²SCAN", "starting_structure": "a calculated one from the Alexandria database"}, "ground_state": {"method": "r²SCAN", "program": "dft", "energy_above_hull_meV_per_atom": 36, "magnetic_order": "antiferromagnetic", "kind_of_order_is_decided_in_this_method": false}, "notes_on_the_results": {"notes": ["In the calculated order, spins are parallel out to 4.73 Å, and opposed in all of the Mn–Mn pairs at 4.98 Å and in none at 5.92 Å. The real crystal's pattern can be another.", "It isn't an altermagnet, since a translation takes one spin's atoms to the other's, which makes the two spins' bands the same at every k-point. None of the orders that were searched is one.", "The remaining notes are on the crystal's structure and ground state.", "The crystal's relaxation began in space group P-1 with 9 atoms in the primitive cell, and ended within 0.03 Å of the higher symmetry of space group C2/m.", "The magnetic order is undecided, since the lowest states are too close to rank with confidence."]}}